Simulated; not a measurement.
{"formula": "NpPd3", "space_group": "Pm-3m", "property": "a calculation that gave no result", "of": {"calculation": "a search for hops corrected by DFT", "settings": {"ion": "Pd", "by": "vacancy", "directions": 1}}, "method": {"name": "a search for hops corrected by DFT, for the crystal as relaxed in r²SCAN", "program": "UPET 0.3.1, and the DFT code"}, "notes": ["The remaining notes are on the crystal's structure and ground state.", "A partly filled 5f shell has several states in r²SCAN, and a calculation can end in one that is up to 0.1 eV per atom above the lowest, with another gap and another ranking of the magnetic orders. In our tests, r²SCAN's volumes for metals with moments on uranium, plutonium or americium ran from 6% too small to 15% too large.", "The ground state's moments on neptunium are the spins alone, without the orbital moments that spin–orbit coupling brings. The real moments on neptunium, and their order, may be quite different, and in many such metals they vanish.", "DFT can miss strong correlation in the 5f bands of neptunium, so the real states at the Fermi level may be quite different.", "r²SCAN can give a metal moments that are too large, or that the real one lacks, and can choose the wrong order."], "caution": "The crystal's structure or ground state is in some doubt; see the notes after the results.", "structure": {"cell": {"a": 4.126}, "sites": [["Np", "1a", 0, 0, 0], ["Pd", "3c", 0, 0.5, 0.5]], "relaxed_in": "r²SCAN", "starting_structure": "a measured one from the Crystallography Open Database"}, "ground_state": {"method": "r²SCAN", "program": "dft", "energy_above_hull_meV_per_atom": 0, "magnetic_order": "antiferromagnetic"}, "notes_on_the_results": {"notes": ["No barrier is given for Pd by vacancies, since a calculation of the supercell couldn't be completed. The search ran in the learned potential PET-OMat, in a supercell of 64 atoms that repeats every 11.7 Å, with the crystal's lattice held. The vacancy and its saddles were then relaxed again in a cell of 256 atoms (16.5 Å), whose energies are given. Energies are counted from the vacancy's lowest form. The lowest hop is one of 2.92 Å along ⟨110⟩, with its saddle at 1.01 eV. Of 3 candidate hops, 1 was followed to a saddle. As the potential relaxes them, without DFT, the hops that it followed to a saddle cross the crystal in all three directions at 1.01 eV. That figure doesn't count as a value. Every barrier, place, length and energy here, but the perfect crystal's, comes from structures that the learned potential relaxed and DFT didn't. In the supercell the potential has 1.00 eV for the saddle that limits its own easiest path, and on the same structures, with no atom moved, a second potential, MACE-MPA-0, has 0.92 eV.", "The remaining notes are on the crystal's structure and ground state.", "Spin–orbit coupling takes the ground state's density of states at the Fermi level from 0.41 to 1.03 per eV per atom. So large a change may come from a sharp peak, and is then unreliable."]}, "run_times": {"this_calculation": ["The learned potential PET-OMat, relaxations and nudged elastic bands for a vacancy's hops, then single points of the smaller cell in MACE-MPA-0 (63 atoms, at least 1 path, minima and saddles relaxed again with 255 atoms): 80 s on 16 vCPUs (AMD EPYC).", "The learned potential PET-OMat, finite-difference Hessian to precondition DFT's steps, 2 runs (63 atoms): 40 s each on 4 vCPUs (AMD EPYC).", "r²SCAN single point (63 atoms, 4×4×4 k-mesh, spin-polarised): 32 min on 16 vCPUs (AMD EPYC).", "r²SCAN single point, with its SCF unconverged, 2 runs (63 atoms, 4×4×4 k-mesh, spin-polarised): 3.4 to 7.7 h each on 16 vCPUs (AMD EPYC).", "r²SCAN single point, out of memory (63 atoms, 4×4×4 k-mesh, spin-polarised): 4 s on 32 vCPUs (AMD EPYC).", "Together these used 187 vCPU-hours."]}}